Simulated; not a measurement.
{"fragment": "P", "formula": "P", "face": "Co(0001)", "about": "Part of a network of reactions for the thermal atomic layer deposition of Co on itself. The slab was cut from the crystal at rev-vdW-DF2's lattice (a = 2.478, c = 4.003 Å), and is 6.0 Å thick, with its lowest 50% of atoms held. It's a magnet in rev-vdW-DF2, with up to 1.7 μB on an atom, and the learned potentials that proposed its structures take no spin. In rev-vdW-DF2's tests of this slab with Cl, CO and an adatom, a finer k-mesh than the energies' moved an energy of adsorption by up to 0.02 eV (1.2%), a wider cell (where the site was the same) by 0.01 eV (0.7%), and more held layers by 0.02 eV (0.9%), where the percentages are of those energies' mean size. r²SCAN+rVV10 makes the clean slab a stronger magnet than rev-vdW-DF2 does (1.80 μB an atom against 1.67), and can stand apart on it: counted from CH₄ and H₂, it puts a C atom 0.67 eV higher, against at most 0.13 on the pure metals without spin.", "method": "Plane-wave PAW DFT. rev-vdW-DF2 made the structures and vibrations, from starts that learned potentials proposed, and r²SCAN+rVV10, optB88-vdW and RPBE are single points on those structures. optB88-vdW is close kin to rev-vdW-DF2, so their agreement shows little, and RPBE has no dispersion, so it binds large fragments too weakly. A star marks what is adsorbed. Each fragment is alone in its cell on a clean face, where a film that grows is crowded and rough. Energies are electronic, with no zero-point energy unless they say so. The slab is Co64, with its lowest 32 atoms held, in a cell of 0.85 nm² by 20 Å, with a dipole correction. Its k-mesh is 2×2 shifted for structures and 3×3 shifted for energies, which are extrapolated from a Gaussian smearing of 0.2 eV. Each energy had a search for lower electronic states. rev-vdW-DF2's also tested for a magnet, and the other methods have spin only where it found one. Free molecules and solids were relaxed in rev-vdW-DF2 too, in cells and meshes of their own, and each method has one cutoff for them and the slab. Atoms count as bonded within 1.22 times the sum of their covalent radii plus 0.1 Å, and hollows of different stacking aren't told apart. Wavenumbers are with the slab held still, so by the reduced mass the stretch of a bond to one of its atoms is too low, by up to about half where that atom is much the lighter.", "search": "The learned potential PET-MAD relaxed 32 starts, which were made by docking it at random sites. Another learned potential relaxed 48 more starts. DFT relaxed 2 of the proposed structures.", "known_errors": ["Against 9 binding energies of H, O and small molecules on Ru, Rh and Ir, derived from measurements, the mean absolute error was 0.33 eV (29% of the mean size) in rev-vdW-DF2, 0.49 (43%) in r²SCAN+rVV10, 0.33 (29%) in optB88-vdW and 0.29 (25%) in RPBE. In rev-vdW-DF2, all of them were too strong. RPBE's error is mostly that of NH₃ and two alkanes, which it binds too weakly or not at all. In rev-vdW-DF2, 7 differences between them of over 0.2 eV (0.61 on average) were 25% off, and 100% had the right sign. So rev-vdW-DF2 missed our pass mark (0.2 eV and 25%, with differences under 50% off and 85% right in sign). Trends between faces are barely tested. No measured case had a halogen, a precursor or a large ligand, or was on Mo or a compound.", "No measured case had B, Si, P, a bare cluster or a C–C scission, and the error in an energy of formation grows with each atom.", "A random 75 early fragments were searched again, about three times as hard and from another seed. In rev-vdW-DF2 that found a state over 0.1 eV lower (3% of a mean formation energy) in 6 of them, by at most 0.8 eV. The larger ones among them had had about 50 to 65 starts on PET-MAD, where later ones have 112."], "formation_energy_eV": {"reaction": "PH3(g) → P* + 1.5 H2(g)", "rev-vdW-DF2": -1.53, "r²SCAN+rVV10": -1.22, "optB88-vdW": -1.47, "RPBE": -0.98, "range": "0.55 eV, 42% of their mean size (0.31 eV without RPBE)", "signs": "agree"}, "in_rev-vdW-DF2": {"bonded": "P to 3 Co", "bonds_to_the_slab_Å": {"P1–Co(s)": [2.17, 2.17, 2.17]}, "bader_charge_e": -0.19, "work_function_eV": {"clean": 5.21, "with_it": 5.24}, "d_band_centre_of_the_bonded_atoms_when_clean_eV": -1.39, "moment_of_the_cell_μB": {"clean": 106.89, "with_it": 105.22}, "largest_move_of_a_slab_atom_Å": 0.08, "wavenumbers_cm-1": "191 195 338", "poses_and_their_eV_above_it_on_the_structures_mesh": [["P to 3 Co", 0.0], ["P to 3 Co", 0.06]], "structure_Å": "P1 0.00 0.00 1.59; Co(s) -1.30 -0.76 0.03; Co(s) 1.31 -0.75 0.03; Co(s) 0.01 1.50 0.03"}, "run_times": ["a search for a fragment's poses with the learned potential PET-MAD (65 atoms): 86 s on 16 vCPUs (Intel Xeon).", "relaxations with a learned potential, and not DFT (65 atoms): 6 s on one shared H100.", "rev-vdW-DF2 relaxation of a slab, 3 runs (64 to 65 atoms): 74 to 82 s each on 16 vCPUs (AMD EPYC, Intel Xeon).", "rev-vdW-DF2 single point on a slab, with a search for lower electronic states, 3 runs (64 to 65 atoms): 117 to 186 s each on 16 vCPUs (AMD EPYC, Intel Xeon).", "r²SCAN+rVV10 single point on a slab, with a search for lower electronic states, 2 runs (64 to 65 atoms): 273 to 482 s each on 16 vCPUs (AMD EPYC, Intel Xeon).", "optB88-vdW single point on a slab, with a search for lower electronic states, 2 runs (64 to 65 atoms): 120 to 144 s each on 16 vCPUs (AMD EPYC).", "RPBE single point on a slab, with a search for lower electronic states, 2 runs (64 to 65 atoms): 122 to 286 s each on 16 vCPUs (AMD EPYC, Intel Xeon).", "rev-vdW-DF2 force constants of an adsorbate by finite differences in the DFT code (65 atoms): 89 s on 16 vCPUs (AMD EPYC)."]}